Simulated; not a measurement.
{"property": "core-level binding energies and their shifts (XPS)", "surface": "AlN(0001), with three F for every four top Al atoms", "species": "SiCl4 (silicon tetrachloride), after a reaction on the surface. It is split into Cl3Si (bonded to the surface's F) and Cl (bonded to the surface's Al). Within the adsorbate 1 Si–Cl bond opened. Within the slab 9 Al–F bonds opened and 6 Al–F bonds formed.", "structure_from": "r²SCAN+rVV10 in our DFT code relaxed it, after a search with a learned potential. That search was for the whole adsorbate and met this product on the way, so other products may lie lower, and the barrier to it wasn't calculated. In that functional it lies at -1.70 eV from the clean slab and the free adsorbate.", "series": ["Core levels of the products of the adsorption of the chlorosilanes on AlN(0001), with three F for every four top Al atoms, changing the number of Cl", "Core levels of the products of the adsorption of the compounds MCl4 on AlN(0001), with three F for every four top Al atoms, changing the central atom M", "Core levels of the products of the adsorption of SiCl4 on F-ended (0001) faces of semiconductors, changing the compound", "Core levels of the products of the adsorption of SiCl4 on AlN(0001), changing how the surface is ended"], "slab": "The slab was cut from the bulk crystal, with 4 bilayers, and H on three in four of the back's N atoms, which fills its bands. The lowest 2 bilayers and those H are held. The top's arrangement is the lowest in DFT of several that annealing with the learned potential PET-MAD-S proposed. Here its cell has 48 N, 48 Al, 9 H, 9 F, Si and 4 Cl in all, on 1.00 nm², which makes 1.00 of the added species per nm². The slab is undoped, so the field of the crystal's spontaneous polarisation isn't screened by carriers. Its lowest empty level lies at its back, which narrows its gap and can take an adsorbate's electron. In the pattern that was calculated for this cell, two F in three lean into uneven bridges.", "definition": "A binding energy is the energy that takes one electron out of that atom's core shell, with the other electrons relaxed and the nuclei held, as in the main line of an X-ray photoelectron spectrum (XPS). It counts from the clean face's vacuum level, with the substrate's own lines held where they are on the clean face, as spectra are aligned in practice. A measured spectrum counts from the sample's Fermi level, and so lies several eV lower, so it's the distances between the lines here, the substrate's included, that compare with one. A shift is this line less the other, so that a positive one is a higher binding energy. Its initial-state part is the change in the depth of the shell's Kohn–Sham level without a hole, and its final-state part is the rest, which is negative where the hole is better screened. Satellites, multiplets and vibrations are left out.", "method": "Plane-wave PAW DFT in VASP 6.6.1, in r²SCAN, HSE06 and PBEsol, all on that one structure, with a cutoff of 450 eV, real-space projectors, Gaussian smearing of 0.05 eV, the Γ point, and the Coulomb kernel cut off across the vacuum. The PAW files are N_GW, Al_GW, H, F, Si_GW and Cl_GW. Each energy is the difference of two self-consistent total energies, with and without the hole (ΔSCF). The hole is spherical and has no spin, and the rest of the core is frozen. The runs have no spin. The electron leaves the slab. Our own classical correction turns the thin slab, with a hole in every cell, into a thick solid with one hole. It treats the hole as a charge in a layered dielectric (after Komsa and Pasquarello, Phys. Rev. Lett. 110, 095505, 2013), whose permittivity is the slab's own answer to a field in r²SCAN. With a hole the bands' fillings are held, with few or no empty bands, so VASP's warnings of too few bands and of their order are expected. The energy is minimised until a step gains under 3 meV, or for at most 16 steps (twice, if those still gain over 30), in PBEsol from the ground state's orbitals, and then in each other functional from the last one's. That aims at the state which grows out of the ground state, though where the hole pulls an empty level down, electrons can drift into it. Charges are Bader's, from critic2, and count the hole's own. They're only a rough guide to a shift, since a hole makes its atom's basin swell, and the border between two atoms of one element moves easily. So a species' gain of Bader electrons overstates what the hole draws from the slab, most of all where its atom is bonded to the surface. A bond here is a distance within about 0.4 Å of the sum of two covalent radii.", "scale": "The calculation gives only differences, so each functional is made to match one measured line of each element, which no shift depends on: Si 2p3/2 at 107.1 eV in SiH4 gas (our estimate from the 107.3 eV that Ozaki et al., 2016 give for Si 2p, which we take for the doublet's centre); Cl 2p3/2 at 207.39 eV in HCl gas (as given by Beach, 1985); Al 2p3/2 at 72.7 eV from the Fermi level in aluminium (as given by Preobrajenski et al., 2021), with HSE06 made to match r²SCAN on AlCl3 gas instead; F 1s at 694.31 eV in HF gas (as given by Beach, 1985); N 1s at 405.52 eV in NH3 gas (as given by Jana and Herbert, 2023). ", "known_errors": "Our lab check was on OH, water and small molecules on oxides, half of them on TiO₂. r²SCAN missed 14 measured shifts between two lines of one element in one sample by 0.30 eV on average, or 11% of their mean size (HSE06 by 0.31 eV and PBEsol by 0.29 eV), and by 1.1 at most, and had the right sign in 14 of the 14 of 0.2 eV or more. It missed 4 distances between lines of unlike elements by 0.34 eV on average, or 0.16% (HSE06 by 0.26 eV and PBEsol by 0.53 eV), and by 0.5 at most. That met our own marks. It had no case like this one, with such a species on this sort of substrate, so these values' errors may be larger. The scale of Al is set in a metallic crystal, and carries over to other materials less well. On such scales r²SCAN's binding energies of gases were off from measurements by -0.1 to +0.1 eV for Sn, -1.2 to -0.3 eV for Ti, -1.1 to -0.3 eV for Cr, +0.3 to +0.4 eV for Fe and +0.2 to +0.9 eV for Co (at most 0.3%), and no other element was tested. A distance between such a line and another element's has that error too, and shifts between like compounds should be surer. On the molecules by which we chose the PAW files, r²SCAN's shifts differed on average from those of all-electron PySCF, whose whole core relaxes, by 0.18 eV for Si (7%; 6 molecules; 0.11 eV in the final-state part alone), 0.09 eV for Cl (3%; 7 molecules; 0.03 eV in the final-state part alone), 0.15 eV for Al (6%; 6 molecules; 0.09 eV in the final-state part alone), 0.03 eV for F (3%; 8 molecules; 0.01 eV in the final-state part alone) and 0.04 eV for N (1%; 8 molecules; 0.02 eV in the final-state part alone). In tests on a few insulators and semiconductors, a line moved by 0.03 eV on average and 0.16 at most with the holes twice as far apart, at the same coverage (21 holes, in PBEsol); by 0.03 eV on average and 0.10 at most with a thicker slab (9 holes, in PBEsol); by 0.01 eV on average and 0.08 at most with a finer k-mesh (15 holes, in PBEsol); by 0.03 eV on average and 0.13 at most with a cutoff of 600 eV and exact projectors (9 holes, in r²SCAN). Between our thin slabs of one compound, the distance of the substrate's own lines from each other varies by up to about 0.4 eV (0.7 in SrTiO₃). No shift of a surface species from a free molecule was checked against measurements, and such a one also has the error of the face's vacuum level. The lines are for this coverage, and include the field of the species in the other cells. In three PBEsol tests outside metals, a quarter of the coverage moved a line by 0.14 to 0.37 eV, or 14 to 27% of the species' change to the vacuum level. A line also depends on its structure: bonds 0.02 Å shorter moved one molecule's Hf 4f by 0.22 eV.", "not_calculated": "The lines of 3 further sorts of atom in or beside the species.", "substrate": {"about": "Its own lines are of a hole on one atom near the clean slab's middle, which is only 5 Å under its outermost atoms, moved by their initial-state shifts to the mean of that element's atoms there.", "doubt": "This polar slab has a field of its own, which tilted the inner levels by about 0.38 eV a bilayer in a PBEsol test of one ending. That lowers the top's lines against the substrate's own by roughly 0.55 eV, which isn't taken out, and can be most of a shift.", "binding_energy_eV": {"Al 2p3/2": {"r²SCAN": 80.04, "HSE06": 80.06, "PBEsol": 79.88}, "N 1s": {"r²SCAN": 403.33, "HSE06": 403.48, "PBEsol": 403.47}}, "standard_deviation_of_those_atoms'_levels_in_r²SCAN_eV": {"Al": 0.25, "N": 0.09}, "electronic_permittivity_in_the_slab's_middle_in_r²SCAN": 4.3, "change_of_the_vacuum_level_from_the_clean_face's_in_r²SCAN_eV": -0.4}, "lines": [{"line": "Si 2p3/2", "atom": "Si1", "which_is": "Si in Cl3Si, bonded to 3 Cl, and to F of the surface", "atoms_like_it_with_itself": 1, "bond_lengths_ang": {"Cl": [1.98, 1.99, 2.04], "surface F": [1.66]}, "height_over_the_clean_face's_outermost_heavy_atom_ang": 1.5, "binding_energy_eV": {"r²SCAN": 110.97, "HSE06": 111.07, "PBEsol": 110.67}, "shifts": [{"from": "free SiCl4's Si bonded to 4 Cl", "eV": {"r²SCAN": 0.77, "HSE06": 0.79, "PBEsol": 0.69}, "initial-state_part_in_r²SCAN_eV": 1.58, "final-state_part_in_r²SCAN_eV": -0.81}], "in_r²SCAN": {"bader_charge_without_and_with_the_hole_e": [2.99, 2.6], "species'_gain_of_bader_electrons_with_the_hole": 0.21, "correction_for_the_hole's_images_already_included_eV": 3.69}}, {"line": "Cl 2p3/2", "atom": "Cl2", "which_is": "Cl, bonded to Al of the surface", "atoms_like_it_with_itself": 1, "bond_lengths_ang": {"surface Al": [2.3]}, "height_over_the_clean_face's_outermost_heavy_atom_ang": 0.1, "binding_energy_eV": {"r²SCAN": 205.64, "HSE06": 205.65, "PBEsol": 205.62}, "shifts": [{"from": "free SiCl4's Cl bonded to Si", "eV": {"r²SCAN": -1.08, "HSE06": -1.07, "PBEsol": -1.07}, "initial-state_part_in_r²SCAN_eV": 0.51, "final-state_part_in_r²SCAN_eV": -1.59}], "in_r²SCAN": {"bader_charge_without_and_with_the_hole_e": [-0.81, -0.03], "species'_gain_of_bader_electrons_with_the_hole": 0.18, "correction_for_the_hole's_images_already_included_eV": 3.28}}, {"line": "Cl 2p3/2", "atom": "Cl3", "which_is": "Cl in Cl3Si, bonded to Si", "atoms_like_it_with_itself": 2, "bond_lengths_ang": {"Si": [1.98]}, "height_over_the_clean_face's_outermost_heavy_atom_ang": 2.4, "binding_energy_eV": {"r²SCAN": 206.83, "HSE06": 206.85, "PBEsol": 206.81}, "shifts": [{"from": "free SiCl4's Cl bonded to Si", "eV": {"r²SCAN": 0.12, "HSE06": 0.13, "PBEsol": 0.11}, "initial-state_part_in_r²SCAN_eV": 0.93, "final-state_part_in_r²SCAN_eV": -0.81}], "in_r²SCAN": {"bader_charge_without_and_with_the_hole_e": [-0.67, 0.09], "species'_gain_of_bader_electrons_with_the_hole": 0.11, "range_of_the_like_atoms'_initial-state_shifts_from_this_one_eV": [0.0, 0.09], "correction_for_the_hole's_images_already_included_eV": 3.79}}, {"line": "Cl 2p3/2", "atom": "Cl4", "which_is": "Cl in Cl3Si, bonded to Si", "atoms_like_it_with_itself": 1, "bond_lengths_ang": {"Si": [2.04]}, "height_over_the_clean_face's_outermost_heavy_atom_ang": 1.0, "binding_energy_eV": {"r²SCAN": 207.09, "HSE06": 207.11, "PBEsol": 207.0}, "shifts": [{"from": "free SiCl4's Cl bonded to Si", "eV": {"r²SCAN": 0.37, "HSE06": 0.39, "PBEsol": 0.31}, "initial-state_part_in_r²SCAN_eV": 1.59, "final-state_part_in_r²SCAN_eV": -1.22}], "in_r²SCAN": {"bader_charge_without_and_with_the_hole_e": [-0.71, 0.01], "species'_gain_of_bader_electrons_with_the_hole": 0.13, "correction_for_the_hole's_images_already_included_eV": 3.57}}, {"line": "Al 2p3/2", "atom": "Al5", "which_is": "surface Al bonded to 3 N, and to Cl of the species", "atoms_like_it_with_itself": 1, "bond_lengths_ang": {"N": [1.87, 1.9, 1.9], "species Cl": [2.3]}, "height_over_the_clean_face's_outermost_heavy_atom_ang": -1.8, "binding_energy_eV": {"r²SCAN": 80.63, "HSE06": 80.65, "PBEsol": 80.42}, "shifts": [{"from": "the substrate's own line", "eV": {"r²SCAN": 0.59, "HSE06": 0.6, "PBEsol": 0.55}, "initial-state_part_in_r²SCAN_eV": 0.48, "final-state_part_in_r²SCAN_eV": 0.11}], "in_r²SCAN": {"bader_charge_without_and_with_the_hole_e": [2.4, 2.59], "correction_for_the_hole's_images_already_included_eV": 3.11}}, {"line": "F 1s", "atom": "F6", "which_is": "surface F bonded to Al, and to Si of the species", "atoms_like_it_with_itself": 1, "bond_lengths_ang": {"Al": [1.9], "species Si": [1.66]}, "height_over_the_clean_face's_outermost_heavy_atom_ang": 0.0, "binding_energy_eV": {"r²SCAN": 694.94, "HSE06": 694.86, "PBEsol": 694.71}, "in_r²SCAN": {"bader_charge_without_and_with_the_hole_e": [-0.89, -0.1], "correction_for_the_hole's_images_already_included_eV": 3.46}}, {"line": "Al 2p3/2", "atom": "Al7", "which_is": "surface Al bonded to F and 3 N", "atoms_like_it_with_itself": 4, "bond_lengths_ang": {"F": [1.66], "N": [1.89, 1.91, 1.91]}, "height_over_the_clean_face's_outermost_heavy_atom_ang": -1.7, "binding_energy_eV": {"r²SCAN": 79.71, "HSE06": 79.73, "PBEsol": 79.54}, "shifts": [{"from": "the substrate's own line", "eV": {"r²SCAN": -0.33, "HSE06": -0.33, "PBEsol": -0.34}, "initial-state_part_in_r²SCAN_eV": -0.74, "final-state_part_in_r²SCAN_eV": 0.41}], "in_r²SCAN": {"bader_charge_without_and_with_the_hole_e": [2.43, 2.78], "range_of_the_like_atoms'_initial-state_shifts_from_this_one_eV": [-0.02, 0.28], "correction_for_the_hole's_images_already_included_eV": 3.12}}, {"line": "Al 2p3/2", "atom": "Al8", "which_is": "surface Al bonded to 3 N and F", "atoms_like_it_with_itself": 2, "bond_lengths_ang": {"N": [1.85, 1.85, 1.86], "F": [1.9]}, "height_over_the_clean_face's_outermost_heavy_atom_ang": -1.9, "binding_energy_eV": {"r²SCAN": 80.81, "HSE06": 80.84, "PBEsol": 80.59}, "shifts": [{"from": "the substrate's own line", "eV": {"r²SCAN": 0.77, "HSE06": 0.78, "PBEsol": 0.71}, "initial-state_part_in_r²SCAN_eV": 0.54, "final-state_part_in_r²SCAN_eV": 0.23}], "in_r²SCAN": {"bader_charge_without_and_with_the_hole_e": [2.42, 2.73], "range_of_the_like_atoms'_initial-state_shifts_from_this_one_eV": [0.0, 0.08], "correction_for_the_hole's_images_already_included_eV": 3.12}}, {"line": "Al 2p3/2", "atom": "Al9", "which_is": "surface Al bonded to 3 N and 2 F", "atoms_like_it_with_itself": 1, "bond_lengths_ang": {"N": [1.88, 1.92, 1.95], "F": [1.88, 2.16]}, "height_over_the_clean_face's_outermost_heavy_atom_ang": -1.7, "binding_energy_eV": {"r²SCAN": 80.96, "HSE06": 80.99, "PBEsol": 80.71}, "shifts": [{"from": "the substrate's own line", "eV": {"r²SCAN": 0.92, "HSE06": 0.93, "PBEsol": 0.83}, "initial-state_part_in_r²SCAN_eV": 0.63, "final-state_part_in_r²SCAN_eV": 0.29}], "in_r²SCAN": {"bader_charge_without_and_with_the_hole_e": [2.45, 2.73], "correction_for_the_hole's_images_already_included_eV": 3.09}}], "agreement_of_the_functionals": {"shifts_whose_sign_they_agree_on": 8, "shifts_whose_sign_they_disagree_on": 0, "their_mean_span": "0.06 eV, or 9% of the shifts' mean size"}, "clean_face's_top_atoms'_binding_energies_in_r²SCAN_eV": ["F bonded to Al, 0.0 Å deep: 690.78", "Al bonded to 3 N and 2 F, 1.7 Å deep: 81.33", "F bonded to 2 Al, 0.5 Å deep: 692.13", "Al bonded to F and 3 N, 1.7 Å deep: 80.08", "Al bonded to F and 3 N, 1.8 Å deep: 80.69"], "structure": {"about": "In Å, with z along the outward normal. The atoms with lines are numbered, and the rest of the species and the slab's nearest atoms follow.", "cell_ang": [[10.752, 0.0, 0.0], [-5.376, 9.311, 0.0], [0.0, 0.0, 24.0]], "atoms": ["Si1 0.00 0.00 0.00", "Cl2 4.00 -0.64 -1.37", "Cl3 -0.53 -1.64 0.96", "Cl4 -1.57 1.19 -0.53", "Al5 3.47 -1.85 -3.26", "F6 0.67 -0.43 -1.46", "Al7 6.10 -3.50 -3.20", "Al8 0.68 -0.41 -3.36", "Al9 5.96 2.56 -3.19", "Cl 1.40 0.99 1.00", "F 5.94 -3.34 -1.55", "N 2.47 -0.34 -3.83", "N -0.17 -1.97 -3.85", "N -0.27 1.14 -3.78", "N 5.24 -1.93 -3.85", "N 5.17 1.07 -4.02", "F 4.55 2.28 -1.98", "N 7.89 -3.52 -3.84", "N 2.57 -3.44 -3.77", "N 5.20 -5.08 -3.79", "N 5.23 4.24 -3.77", "N 7.81 2.70 -3.79", "F 6.79 0.92 -2.06", "Al 3.51 1.20 -3.19", "Al 8.65 1.12 -3.27", "F 0.90 2.39 -1.57", "F -1.93 -1.62 -1.63", "F 0.83 -3.29 -1.53", "Al 6.12 -0.33 -3.30", "N 0.70 -0.40 -6.32", "Al -0.21 1.16 -5.70", "Al -0.18 -1.98 -5.73", "Al 2.50 -0.38 -5.73", "Al 5.21 -1.96 -5.72"]}, "run_times": ["the ground state of a slab in VASP, in PBEsol and then r²SCAN and then HSE06, with its answer to a field (119 atoms): 839 s on 16 vCPUs (Intel Xeon).", "a core hole of a slab in VASP, in PBEsol and then r²SCAN and then HSE06, 9 runs (119 atoms): 342 to 650 s each on 16 vCPUs (AMD EPYC, Intel Xeon)."]}